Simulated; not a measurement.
{"formula": "BaCuSF", "space_group": "P4/nmm", "property": "Seebeck coefficient against doping and temperature", "of": {"carriers": "electrons"}, "method": {"name": "Boltzmann equation at a constant relaxation time, on r²SCAN's bands with spin–orbit coupling", "program": "The DFT code and BoltzTraP2 26.3.1", "known_error": "In our only tests with gaps over 1 eV in r²SCAN, on three oxides and TiCoSb, whose gaps reach 2.2 eV, it fell short of all 14 measured coefficients, typically by a third. Our checks add no k-points between the lines that a note describes, so a value can occasionally be off by several times what they show, above all where many bands cross near an edge, as in a supercell."}, "notes": ["Each mass is that of one parabolic band with as many electrons and the same conductivity or Seebeck coefficient.", "The values without an axis are for grains of all orientations side by side.", "While one sign of carrier conducts, the coefficient depends on how the relaxation time changes with energy, and not on its length. The second set of values has scattering in proportion to the density of states, which in doped crystals missed measurements by more, nearly always falling short, and sometimes had the wrong sign.", "Doping only moves the Fermi level in the static crystal's bands, which is crude at 10²¹ per cm³. Phonon drag and polarons are left out, and whether the crystal can be so doped or so heated isn't calculated.", "The remaining notes are on the crystal's structure and ground state.", "r²SCAN puts Cu's and Ag's filled d levels too high, so such a compound's gap is typically 0.6 to 1.1 eV too narrow, and can close."], "caution": "Some of these results are doubtful; see the notes after them.", "values": {"net_doping_per_cm3": [1e+18, 1e+19, 1e+20, 1e+21], "seebeck_coefficient_microvolt_per_K": {"300 K": [-426, -234, -79, null], "600 K": [-515, -318, -138, null], "900 K": [-567, -370, -183, null]}, "seebeck_coefficient_with_scattering_by_density_of_states_microvolt_per_K": {"300 K": [-383, -193, -53, null], "600 K": [-469, -274, -101, null], "900 K": [-518, -321, -137, null]}, "seebeck_coefficient_by_axis_microvolt_per_K": {"a": {"300 K": [-426, -233, -79, null], "600 K": [-515, -318, -139, null], "900 K": [-568, -370, -184, null]}, "c": {"300 K": [-429, -236, -79, null], "600 K": [-514, -317, -133, null], "900 K": [-563, -366, -177, null]}}, "conductivity_over_relaxation_time_1e18_per_ohm_m_s": {"300 K": [0.057, 0.57, 5.5, null], "600 K": [0.055, 0.55, 5.3, null], "900 K": [0.053, 0.53, 5.2, null]}, "conductivity_over_relaxation_time_by_axis_1e18_per_ohm_m_s": {"a": {"300 K": [0.076, 0.76, 7.4, null], "600 K": [0.074, 0.74, 7.2, null], "900 K": [0.072, 0.71, 7.0, null]}, "c": {"300 K": [0.017, 0.18, 1.8, null], "600 K": [0.017, 0.17, 1.7, null], "900 K": [0.016, 0.16, 1.6, null]}}, "undoped_seebeck_coefficient_microvolt_per_K": {"900 K": -580}, "undoped_seebeck_coefficient_with_scattering_by_density_of_states_microvolt_per_K": {"900 K": -1013}, "undoped_seebeck_coefficient_by_axis_microvolt_per_K": {"a": {"900 K": -534}, "c": {"900 K": -1119}}, "undoped_conductivity_over_relaxation_time_1e18_per_ohm_m_s": {"900 K": 0.0001}, "undoped_conductivity_over_relaxation_time_by_axis_1e18_per_ohm_m_s": {"a": {"900 K": 0.00014}, "c": {"900 K": 2.5e-05}}, "undoped_carriers_of_each_sign_per_cm3": {"900 K": 1500000000000000.0}, "fermi_level_above_the_conduction_band_bottom_eV": {"300 K": [-0.06, 0.0, 0.12, null], "600 K": [-0.18, -0.06, 0.11, null], "900 K": [-0.32, -0.14, 0.08, null]}, "conductivity_mass_in_electron_masses": {"300 K": [0.5, 0.5, 0.51, null], "600 K": [0.51, 0.51, 0.53, null], "900 K": [0.53, 0.53, 0.55, null]}, "seebeck_mass_in_electron_masses": {"300 K": [0.59, 0.59, 0.59, null], "600 K": [0.59, 0.59, 0.59, null], "900 K": [0.59, 0.59, 0.59, null]}, "highest_power_factor_over_relaxation_time_1e10_W_per_m_K2_s": {"300 K": 3.9, "600 K": 10, "900 K": 20}, "doping_at_that_power_factor_per_cm3": {"300 K": 4e+19, "600 K": 1e+20, "900 K": 1e+21}, "seebeck_coefficient_at_that_power_factor_microvolt_per_K": {"300 K": -132, "600 K": -141, "900 K": -71}, "with_a_coefficient_of_at_least_100_microvolt_per_K": {"highest_power_factor_over_relaxation_time_1e10_W_per_m_K2_s": {"900 K": 18}, "doping_at_that_power_factor_per_cm3": {"900 K": 2e+20}, "seebeck_coefficient_at_that_power_factor_microvolt_per_K": {"900 K": -137}}, "gap_of_these_bands_eV": 1.84}, "structure": {"origin_choice": 2, "cell": {"a": 4.092, "c": 9.071}, "sites": [["Ba", "2c", 0.25, 0.25, 0.3209], ["Cu", "2a", 0.75, 0.25, 0], ["S", "2c", 0.25, 0.25, 0.8568], ["F", "2b", 0.75, 0.25, 0.5]], "relaxed_in": "r²SCAN", "starting_structure": "a calculated one from the Materials Project"}, "ground_state": {"method": "r²SCAN", "program": "dft", "energy_above_hull_meV_per_atom": 0, "magnetic_order": "none"}, "notes_on_the_results": {"notes": ["The bands have a gap of 1.84 eV, against a gap of 1.86 eV without spin–orbit coupling.", "Within 0.3 eV of their bottom, the conduction bands have minima at Γ (one valley).", "The sums count the calculated bands' states within 1.2 eV of the band edges, with BoltzTraP2's limit on the Fermi function's argument (fd._FD_XMAX) set to 60. For the second set, our script finds the mean squared velocity at each energy in bins of 0.005 meV, on up to eight randomly shifted k-meshes.", "BoltzTraP2 interpolated the bands from 413 k-points that symmetry leaves distinct, and misses further points near the edges by about 1 meV. The crystal's lattice planes lie up to 9.1 Å apart, so each k-point near a band edge was put on a line of 16 across the zone, at right angles to those planes. As a check, the sums were repeated with lines of half as many, and with a Fourier series that is smoother from one line to the next, each time with other random shifts. That changes the given tables of Seebeck coefficients and conductivities by 1% or less, with a coefficient's size taken as at least 86 μV/K and at most 500.", "The undoped values hang on the gap, and the coefficient above all on the assumption that electrons and holes have the same relaxation time. At 900 K they hold only for a perfect crystal, since a real one's defects can outnumber so few carriers. At 300 and 600 K so few carriers cross the gap that they aren't given.", "A null Seebeck coefficient at one doping is where the Fermi level would lie over 0.5 eV beyond the gap, which wasn't calculated.", "The highest power factor is sought among the dopings of 10¹⁷ to 10²¹ per cm³ that give the coefficient the carriers' own sign, and leave the Fermi level within 0.5 eV of the gap. At 900 K it is still rising at one of those limits. At 900 K its coefficient is under 100 μV/K in size, so the carriers' own conduction of heat would leave a poor thermoelectric."]}, "run_times": {"this_property": ["r²SCAN+SOC single point with band energies, 3 runs (8 atoms, 64 k-points): from 11 s (bands at 41 k-points) to 14 s (bands at 62 k-points) on 16 vCPUs (AMD EPYC), summing to 37 s.", "r²SCAN+SOC single point with band energies, 2 runs (8 atoms, 64 k-points, bands at 148 k-points): 2.0 to 2.1 min each on 4 vCPUs (Intel Xeon).", "BoltzTraP2, band interpolation and Boltzmann transport, 3 runs (8 atoms, 8 bands): from 16 s (413 irreducible k-points) to 19 s (227 irreducible k-points) on 4 vCPUs (AMD EPYC), summing to 52 s.", "BoltzTraP2, band interpolation and search for valleys (8 atoms, 8 bands, 123 irreducible k-points): 3 s on 4 vCPUs (Intel Xeon).", "Together these used 30 vCPU-minutes."]}}